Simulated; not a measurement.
{"formula": "C26H30N4O9", "space_group": "C2", "property": "electric field gradients and quadrupole couplings", "method": {"name": "r²SCAN+rVV10", "program": "dft", "known_error": "In our tests on 74 crystals, 83 quadrupole couplings of various elements lay typically 10% from the measured ones, and within 25% four times in five, though small ones can be far off."}, "notes": ["The gradients are for atoms at rest. Vzz is the tensor's principal value of largest size. A coupling is the size of eQVzz/h, for the isotope's tabulated quadrupole moment Q (Stone, IAEA, INDC(NDS)-0833, 2021). A site's number counts its element's sites in the structure's order.", "Our tests had no ²H, and no ¹⁴N in a molecule. Where water or a CH₃, NH₃ or NH₄ group turns, a measured coupling is an average, and can be far smaller.", "The remaining notes are on the crystal's structure and ground state.", "In a crystal of molecules, the gap in r²SCAN+rVV10 was typically 35 to 45% narrower than by G₀W₀ in our tests."], "caution": "Some of these results are doubtful; see the notes after them.", "structure": {"cell": {"a": 25.407, "b": 5.057, "c": 9.843, "beta": 101.3}, "sites": [["C", "4c", 0.0282, 0, 0.7493], ["C", "4c", 0.0448, 0.1706, 0.4258], ["C", "4c", 0.0492, 0.2973, 0.5684], ["C", "4c", 0.0787, 0.3164, 0.3394], ["C", "4c", 0.0867, 1.0149, 0.8217], ["C", "4c", 0.0953, 0.0753, 0.971], ["C", "4c", 0.1267, 0.857, 0.7616], ["C", "4c", 0.1382, 0.7796, 0.1612], ["C", "4c", 0.1435, 0.9858, 0.0703], ["C", "4c", 0.182, 0.6948, 0.258], ["C", "4c", 0.1933, 0.1074, 0.077], ["C", "4c", 0.231, 0.8206, 0.2633], ["C", "4c", 0.2373, 0.0261, 0.1743], ["H", "4c", 0.0048, 0.5833, 0.9259], ["H", "4c", 0.04, 0.5088, 0.5588], ["H", "4c", 0.0583, -0.0354, 0.4395], ["H", "4c", 0.069, 0.527, 0.3355], ["H", "4c", 0.0593, 0.1056, 0.0136], ["H", "4c", 0.071, 0.2408, 0.2339], ["H", "4c", 0.0903, 0.2817, 0.6247], ["H", "4c", 0.0992, 0.688, 0.1553], ["H", "4c", 0.1211, 0.6467, 0.7783], ["H", "4c", 0.1209, 0.2884, 0.386], ["H", "4c", 0.1236, 0.8917, 0.6508], ["H", "4c", 0.167, 0.9137, 0.8137], ["H", "4c", 0.1791, 0.5371, 0.3301], ["H", "4c", 0.1969, 0.2685, 0.0068], ["H", "4c", 0.2238, 0.6186, 0.817], ["O", "2a", 0, 0.4639, 0], ["O", "4c", 0.0032, 0.8464, 0.2104], ["O", "4c", 0.1031, 0.2748, 0.873], ["O", "4c", 0.1817, 0.3703, 0.6199], ["O", "4c", 0.2267, 0.0355, 0.5665], ["N", "4c", 0.0124, 0.1656, 0.642], ["N", "4c", 0.2228, 0.2363, 0.6336]], "relaxed_in": "r²SCAN+rVV10", "starting_structure": "a measured one from the Crystallography Open Database"}, "values": {"sites": {"C1": {"Vzz_1e21_V_per_m2": 3.17, "asymmetry": 0.49}, "C2": {"Vzz_1e21_V_per_m2": 2.97, "asymmetry": 0.21}, "C3": {"Vzz_1e21_V_per_m2": 2.97, "asymmetry": 0.49}, "C4": {"Vzz_1e21_V_per_m2": 0.97, "asymmetry": 0.13}, "C5": {"Vzz_1e21_V_per_m2": 3.42, "asymmetry": 0.18}, "C6": {"Vzz_1e21_V_per_m2": 3.7, "asymmetry": 0.38}, "C7": {"Vzz_1e21_V_per_m2": 1.14, "asymmetry": 0.52}, "C8": {"Vzz_1e21_V_per_m2": 2.97, "asymmetry": 0.13}, "C9": {"Vzz_1e21_V_per_m2": 3.28, "asymmetry": 0.26}, "C10": {"Vzz_1e21_V_per_m2": 3.38, "asymmetry": 0.24}, "C11": {"Vzz_1e21_V_per_m2": 2.81, "asymmetry": 0.06}, "C12": {"Vzz_1e21_V_per_m2": -3.02, "asymmetry": 0.71}, "C13": {"Vzz_1e21_V_per_m2": 3.25, "asymmetry": 0.21}, "H1": {"Vzz_1e21_V_per_m2": 3.82, "asymmetry": 0.12, "isotope": "2H", "quadrupole_coupling_size_MHz": 0.264, "highest_NQR_line_MHz": 0.206}, "H2": {"Vzz_1e21_V_per_m2": 2.69, "asymmetry": 0.05, "isotope": "2H", "quadrupole_coupling_size_MHz": 0.186, "highest_NQR_line_MHz": 0.141}, "H3": {"Vzz_1e21_V_per_m2": 2.64, "asymmetry": 0.05, "isotope": "2H", "quadrupole_coupling_size_MHz": 0.182, "highest_NQR_line_MHz": 0.139}, "H4": {"Vzz_1e21_V_per_m2": 2.74, "asymmetry": 0.06, "isotope": "2H", "quadrupole_coupling_size_MHz": 0.189, "highest_NQR_line_MHz": 0.145}, "H5": {"Vzz_1e21_V_per_m2": 2.6, "asymmetry": 0.09, "isotope": "2H", "quadrupole_coupling_size_MHz": 0.18, "highest_NQR_line_MHz": 0.139}, "H6": {"Vzz_1e21_V_per_m2": 2.84, "asymmetry": 0.04, "isotope": "2H", "quadrupole_coupling_size_MHz": 0.196, "highest_NQR_line_MHz": 0.149}, "H7": {"Vzz_1e21_V_per_m2": 2.73, "asymmetry": 0.06, "isotope": "2H", "quadrupole_coupling_size_MHz": 0.188, "highest_NQR_line_MHz": 0.144}, "H8": {"Vzz_1e21_V_per_m2": 2.79, "asymmetry": 0.08, "isotope": "2H", "quadrupole_coupling_size_MHz": 0.193, "highest_NQR_line_MHz": 0.148}, "H9": {"Vzz_1e21_V_per_m2": 2.73, "asymmetry": 0.02, "isotope": "2H", "quadrupole_coupling_size_MHz": 0.188, "highest_NQR_line_MHz": 0.142}, "H10": {"Vzz_1e21_V_per_m2": 2.78, "asymmetry": 0.05, "isotope": "2H", "quadrupole_coupling_size_MHz": 0.192, "highest_NQR_line_MHz": 0.147}, "H11": {"Vzz_1e21_V_per_m2": 2.8, "asymmetry": 0.04, "isotope": "2H", "quadrupole_coupling_size_MHz": 0.193, "highest_NQR_line_MHz": 0.147}, "H12": {"Vzz_1e21_V_per_m2": 2.83, "asymmetry": 0.04, "isotope": "2H", "quadrupole_coupling_size_MHz": 0.196, "highest_NQR_line_MHz": 0.149}, "H13": {"Vzz_1e21_V_per_m2": 2.89, "asymmetry": 0.04, "isotope": "2H", "quadrupole_coupling_size_MHz": 0.2, "highest_NQR_line_MHz": 0.152}, "H14": {"Vzz_1e21_V_per_m2": 2.87, "asymmetry": 0.05, "isotope": "2H", "quadrupole_coupling_size_MHz": 0.198, "highest_NQR_line_MHz": 0.151}, "H15": {"Vzz_1e21_V_per_m2": 2.91, "asymmetry": 0.04, "isotope": "2H", "quadrupole_coupling_size_MHz": 0.201, "highest_NQR_line_MHz": 0.153}, "O1": {"Vzz_1e21_V_per_m2": -14.0, "asymmetry": 0.82, "isotope": "17O", "quadrupole_coupling_size_MHz": 8.69, "highest_NQR_line_MHz": 2.37}, "O2": {"Vzz_1e21_V_per_m2": -14.5, "asymmetry": 0.31, "isotope": "17O", "quadrupole_coupling_size_MHz": 8.95, "highest_NQR_line_MHz": 2.64}, "O3": {"Vzz_1e21_V_per_m2": -20.9, "asymmetry": 0.23, "isotope": "17O", "quadrupole_coupling_size_MHz": 13.0, "highest_NQR_line_MHz": 3.85}, "O4": {"Vzz_1e21_V_per_m2": -22.0, "asymmetry": 0.69, "isotope": "17O", "quadrupole_coupling_size_MHz": 13.6, "highest_NQR_line_MHz": 3.8}, "O5": {"Vzz_1e21_V_per_m2": -22.4, "asymmetry": 0.64, "isotope": "17O", "quadrupole_coupling_size_MHz": 13.8, "highest_NQR_line_MHz": 3.89}, "N1": {"Vzz_1e21_V_per_m2": -8.48, "asymmetry": 0.05, "Vzz_axis": "at 86° to its shortest bond (to C)", "isotope": "14N", "quadrupole_coupling_size_MHz": 4.19, "highest_NQR_line_MHz": 3.2}, "N2": {"Vzz_1e21_V_per_m2": -2.47, "asymmetry": 0.06, "Vzz_axis": "at 61° to its shortest bond (to O)", "isotope": "14N", "quadrupole_coupling_size_MHz": 1.22, "highest_NQR_line_MHz": 0.935}}}, "ground_state": {"method": "r²SCAN+rVV10", "program": "dft", "energy_above_hull_meV_per_atom": 307, "magnetic_order": "none"}, "notes_on_the_results": {"notes": ["By Löwdin's projections, N1's p orbital along the axis of Vzz holds 1.57 electrons, and the two across it 1.18 each on average; N2's p orbital along the axis of Vzz holds 1.13 electrons, and the two across it 1.06 each on average. These counts move charge from anions to cations, so they compare only between sites with like neighbours, and to about 0.03 electron. In our tests such counts followed large changes of a gradient, but not always those of about 10%.", "Where the asymmetry is near 1, Vzz's sign and axis say little.", "The remaining notes are on the crystal's structure and ground state.", "Its volume ends 8% smaller and its cell's b ends 8% shorter than in the measured structure from which it began. The calculation leaves out thermal and zero-point expansion."]}, "run_times": {"this_property": ["r²SCAN+rVV10 single point with electric field gradients (69 atoms, 80 k-points): 35 s on 16 vCPUs (AMD EPYC).", "r²SCAN+rVV10 single point (69 atoms, 80 k-points): 58 s on 16 vCPUs (AMD EPYC).", "Together these used 25 vCPU-minutes."]}}